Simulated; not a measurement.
{"formula": "KNbH2Cl8", "space_group": "P-1", "property": "lattice thermal conductivity", "of": {"temperature_K": 300}, "method": {"name": "the phonons' Boltzmann equation with three-phonon, four-phonon and isotope scattering, and wave-like tunnelling between branches, on forces from r²SCAN+rVV10", "program": "The DFT code, phono3py 4.13 and FourPhonon 1.3, with our own scripts for the force constants", "known_error": "In our tests near 300 K, some in PBEsol, crystals that were too anharmonic for this method or had imaginary modes came out at 0.3 to 4 times the measured value."}, "notes": ["The crystal is taken as perfectly ordered, and any mixing of its elements on one kind of site, as in a solid solution, would usually lower the conductivity, and greatly if their masses differ widely.", "An element's sites are numbered in the order in which the structure lists them.", "Wavevectors q are in the reciprocal axes of the conventional cell.", "The remaining notes are on the crystal's structure and ground state.", "The gap of a halide in r²SCAN+rVV10 is typically 25 to 35% too narrow, by our tests."], "caution": "Some of these results are doubtful; see the notes after them.", "structure": {"cell": {"a": 6.384, "b": 6.96, "c": 6.593, "alpha": 91.58, "beta": 94.8, "gamma": 99.74}, "sites": [["K", "1a", 0, 0, 0], ["Nb", "1e", 0.5, 0.5, 0], ["H", "2i", 0.3633, 0.8156, 0.6257], ["Cl", "2i", 0.1912, 0.8892, 0.5829], ["Cl", "2i", 0.1689, 0.4145, 0.8066], ["Cl", "2i", 0.3958, 0.7866, 0.1242], ["Cl", "2i", 0.3566, 0.3266, 0.2798]], "relaxed_in": "r²SCAN+rVV10", "starting_structure": "a calculated one from the Alexandria database"}, "values": {"conductivity_W_per_m_K": null}, "ground_state": {"method": "r²SCAN+rVV10", "program": "dft", "energy_above_hull_meV_per_atom": 8, "magnetic_order": "none"}, "notes_on_the_results": {"notes": ["The conductivity isn't settled, since at 300 K the calculated widths of its phonons are on average 57.0% of their frequencies, counting none as over 100%, and we trust this perturbation theory only up to 8%. Without four-phonon scattering, whose calculated rates are unsure once they are so high, the mean width would be 11.2%. The fitted force constants give no imaginary phonon.", "Much of the heat would pass by tunnelling between modes, which this method overestimates in a crystal of weakly bound layers, chains or molecules. The solution itself came to 1.00 W/(m K), as a mean over directions. That and the figures below may be far off, and count as no values. In our tests, crystals that were too anharmonic mostly came out at 0.4 to 0.9 times their measured conductivities, but CuI at 4 times. The force constants were fitted to the forces in 142 randomly displaced supercells, with Born charges found by perturbation theory with r²SCAN.", "By direction, the solution came to 1.84 W/(m K) along a, 0.94 along b and 0.45 along c, and its principal values are 0.37, 0.42 and 2.22. The lowest lies 28° from the normal to a and c. The lowest isn't settled, since much of it is tunnelling between modes, which this method overestimates across weakly bound layers or chains.", "The heat capacity is 1.51 MJ/(m³ K). In displacements as large as classical thermal motion's, the cubic forces are 25% of the harmonic ones. The strongest bonds set that figure, which says little of a loosely held atom. Over all the modes, most of which carry little heat, the phonons' widths are on average 57.0% of their frequencies, and would be 11.2% without four-phonon scattering. Four-phonon collisions make 50% of the scattering of those that carry the heat.", "Half of the heat is carried by phonons below 20 cm⁻¹, and nine tenths below 95, in a spectrum that reaches 2659 and whose widest gap runs from 449 to 2629. Half is carried by free paths of over 2.3 nm, in modes that hold 0.47% of the heat capacity. Half is carried by phonons that are faster than 1.8 km/s, and half by those that live longer than 1.3 ps. These medians follow whichever modes still carry the heat, so more scattering can raise them.", "By frequency, in steps of 20 cm⁻¹ from zero, the shares of the heat are 50, 29, 6, 2, 6 and 5%, with 4% above 120. By branch, counted from the lowest at each wavevector, the first 6 carry 40, 21, 18, 2, 2 and 1%, and the other 30 together 16%.", "These are the 8 modes with the largest shares of the heat on this mesh of 729 wavevectors, each with its number of equivalent wavevectors, its frequency, speed and lifetime, and their joint share: branch 1 at q = (0, 0, 1/9), ×2, 8 cm⁻¹, 2.9 km/s, 9.3 ps, 7.1%; branch 1 at q = (1/9, 0, 0), ×2, 9 cm⁻¹, 2.1 km/s, 7.8 ps, 3.3%; branch 3 at q = (0, 0, 1/9), ×2, 15 cm⁻¹, 2.9 km/s, 3.1 ps, 2.5%; branch 2 at q = (0, 0, 1/9), ×2, 10 cm⁻¹, 1.9 km/s, 7.2 ps, 2.3%; branch 3 at q = (1/9, 0, 0), ×2, 17 cm⁻¹, 2.8 km/s, 3.1 ps, 2.3%; branch 1 at q = (0, 1/9, 1/9), ×2, 10 cm⁻¹, 2.4 km/s, 4.7 ps, 2.1%; branch 3 at q = (1/9, 0, −1/9), ×2, 23 cm⁻¹, 2.7 km/s, 2.8 ps, 1.8%; branch 1 at q = (0, 1/9, 0), ×2, 8 cm⁻¹, 1.9 km/s, 5.6 ps, 1.8%. The modes nearest Γ also stand for the longer waves that the mesh misses, so their shares, and those of the lowest frequencies, depend on the mesh. The four-phonon rates are sampled at random, so the lifetime and share of a mode that is scattered mostly that way can be far off.", "It would be 15% higher without four-phonon scattering, the same with one isotope of each element, and the same by relaxation times. Tunnelling between modes gives 92% of it, or 0.93 W/(m K), which is left out of the shares of the heat above. In grains of 100 nm, whose walls scatter every phonon, it is 1.00 W/(m K), or 100% as much. That includes 0.93 W/(m K) of tunnelling, which was calculated again with the walls' scattering added to the modes' widths. Of the heat in those grains, tunnelling aside, half is carried below 22 cm⁻¹ and nine tenths below 97, and the lowest three branches carry 78%. Tunnelling isn't calculated again for the mean values without four-phonon scattering and with one isotope of each element, but is held at 0.93 W/(m K).", "By the fitted force constants, the lowest optical mode at Γ is 45 cm⁻¹, with 100% of its kinetic energy on Cl (53% on Cl1 and 22% on Cl2); and the lowest mode of the waves that double the cell, at q = (0, 1/2, 1/2), is 18 cm⁻¹, with 88% of its kinetic energy on Cl (37% on Cl1 and 25% on Cl3) and 12% on K. Under 40 cm⁻¹ the fit can be off by tens of cm⁻¹, and can hide a weak instability. A mode can be low because its atoms are heavy, so these shares needn't show which atom is held most loosely.", "At 300 K its phonons are strongly damped. Heat then also shifts their frequencies, which is left out, and can change the value by a third or more. The widths and the four-phonon share may be too high, and the conductivity too low, since the crystal has stiff bonds, with phonons up to 2659 cm⁻¹, and where such bonds swing, as in a molecular ion, this method can overstate four-phonon scattering. Hydrogen's zero-point motion is large, and its effect on the force constants is left out. In our test, r²SCAN gave LiH 1.5 times its measured conductivity, and NaH 3 times a pressed pellet's.", "Its harmonic spectrum, by frozen waves, leaves it unsettled whether any mode is imaginary. The lowest came out at 6i cm⁻¹ at q = (1/6, −1/3, 1/6).", "The remaining notes are on the crystal's structure and ground state.", "The crystal's relaxation moved far from the starting structure."]}, "run_times": {"this_property": ["Drawing of randomly displaced supercells: 1 s on 4 vCPUs (Intel Xeon).", "r²SCAN+rVV10 single point, 114 runs: from 3 s (48 atoms, 4 k-points) to 28 s (60 atoms, 2×2×2 k-mesh) on 16 vCPUs, summing to 17 min.", "r²SCAN+rVV10 single point, 32 runs (36 atoms, 4 k-points): 14 to 21 s each on 4 vCPUs (Intel Xeon), summing to 9.3 min.", "r²SCAN DFPT permittivity and Born charges with their ground state (12 atoms, 60 k-points, further k-points of its own for the field's response): 19 s on 16 vCPUs (Intel Xeon).", "phono3py and FourPhonon, phonon Boltzmann transport with three-phonon scattering and randomly sampled four-phonon processes, after a fit of force constants to given forces (12 atoms, 729 three-phonon q-points): 7.9 min on 16 vCPUs (AMD EPYC).", "Together these used 7.2 vCPU-hours."]}}